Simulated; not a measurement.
{"series": "Adsorption of HNMe2 on α-Al₂O₃(0001), beyond DFT", "what_changes": "how the surface is ended", "about": "These values are gathered from the members' own records, and the series may have further members that aren't given here. A pair of members is compared in the methods that have both. The methods disagree on it if two put it in opposite orders, each by more than any stated margin, and it's otherwise too close to tell if one is within that margin. Signs are counted likewise. A percentage is null where the mean size is within the margin. Agreement between methods doesn't show that they're right.", "quantities": [{"quantity": "adsorption energy, in eV", "methods_and_checks": ["Plane-wave PAW DFT, with one adsorbate in a periodic slab's cell. A learned potential proposed the poses, r²SCAN+rVV10 relaxed the best, and the other functionals took its lowest structure, which they relaxed again on metals and left as it was elsewhere, so another form may be lower in them. Each value is for the lowest structure found in which the adsorbate stays whole, counted from the clean slab and the free adsorbate, and is negative for binding. A member that reacted in every start, or in effect in its lowest structure, is missing. Reactions weren't searched for and no barrier was calculated, so a member with no remark on a lower product may be only metastable too. Members can also differ in their cell, as each one's coverage shows, and unlike surfaces in their slab's thickness and in how fully they're ended. The methods beyond DFT are single points on r²SCAN+rVV10's structures. The RPA takes the whole slab and PBEsol's orbitals, and rSE adds renormalised single excitations. A CCSD(T)-corrected value is RPA+rSE's on the slab, or failing that r²SCAN+rVV10's, plus CCSD(T)'s difference from it on a capped cluster."], "members": [{"member": "bare α-Al₂O₃(0001)", "note": "0.7 per nm²; N bonded to the surface's Al at 1.96 Å; in RPA+rSE its class passed our check against measurements", "RPA+rSE": -2.17, "RPA": -2.06, "r²SCAN+rVV10": -2.2, "rev-vdW-DF2": -2.02, "RPBE-D3": -1.97, "HSE06-D3": -2.25, "ωB97M-V": -2.2}, {"member": "fluorinated α-Al₂O₃(0001), with 15.3 bridging F per nm²", "note": "0.7 per nm²; no bond to the surface; in r²SCAN+rVV10 its class is unchecked against measurements; in RPA+rSE its class is unchecked against measurements", "RPA+rSE": -0.22, "RPA": -0.16, "r²SCAN+rVV10": -0.27, "rev-vdW-DF2": -0.23, "RPBE-D3": -0.28, "HSE06-D3": -0.3, "ωB97M-V": -0.28}, {"member": "hydroxylated α-Al₂O₃(0001), with 15.3 bridging OH per nm²", "note": "0.7 per nm²; hydrogen-bonded; in r²SCAN+rVV10 its class is unchecked against measurements; in RPA+rSE its class is unchecked against measurements", "RPA+rSE": -0.58, "RPA": -0.46, "r²SCAN+rVV10": -0.63, "rev-vdW-DF2": -0.6, "RPBE-D3": -0.63, "HSE06-D3": -0.65, "ωB97M-V": -0.62}], "agreement": {"margin": 0.05, "all methods": {"on_each_member's_sign": {"agree": 3, "disagree": 0}, "on_each_pair's_order": {"agree": 3, "disagree": 0}}, "RPA against RPA+rSE": {"on_each_member's_sign": {"agree": 3, "disagree": 0}, "on_each_pair's_order": {"agree": 3, "disagree": 0}, "mean_difference": 0.0967, "mean_absolute_difference_as_percent_of_the_mean_size": 9.8, "mean_absolute_difference_in_changes_between_members_as_percent_of_their_mean_size": 3.1}, "r²SCAN+rVV10 against RPA+rSE": {"on_each_member's_sign": {"agree": 3, "disagree": 0}, "on_each_pair's_order": {"agree": 3, "disagree": 0}, "mean_difference": -0.0433, "mean_absolute_difference_as_percent_of_the_mean_size": 4.4, "mean_absolute_difference_in_changes_between_members_as_percent_of_their_mean_size": 1.0}, "rev-vdW-DF2 against RPA+rSE": {"on_each_member's_sign": {"agree": 3, "disagree": 0}, "on_each_pair's_order": {"agree": 3, "disagree": 0}, "mean_difference": 0.04, "mean_absolute_difference_as_percent_of_the_mean_size": 6.1, "mean_absolute_difference_in_changes_between_members_as_percent_of_their_mean_size": 8.7}, "RPBE-D3 against RPA+rSE": {"on_each_member's_sign": {"agree": 3, "disagree": 0}, "on_each_pair's_order": {"agree": 3, "disagree": 0}, "mean_difference": 0.03, "mean_absolute_difference_as_percent_of_the_mean_size": 10.4, "mean_absolute_difference_in_changes_between_members_as_percent_of_their_mean_size": 13.3}, "HSE06-D3 against RPA+rSE": {"on_each_member's_sign": {"agree": 3, "disagree": 0}, "on_each_pair's_order": {"agree": 3, "disagree": 0}, "mean_difference": -0.0767, "mean_absolute_difference_as_percent_of_the_mean_size": 7.7, "mean_absolute_difference_in_changes_between_members_as_percent_of_their_mean_size": 0.5}, "ωB97M-V against RPA+rSE": {"on_each_member's_sign": {"agree": 3, "disagree": 0}, "on_each_pair's_order": {"agree": 3, "disagree": 0}, "mean_difference": -0.0433, "mean_absolute_difference_as_percent_of_the_mean_size": 4.4, "mean_absolute_difference_in_changes_between_members_as_percent_of_their_mean_size": 1.5}}}]}